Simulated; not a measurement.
{"formula": "CaNiRh", "space_group": "Imma", "property": "electric field gradients and quadrupole couplings", "method": {"name": "r²SCAN", "program": "our DFT code", "known_error": "In our tests on 74 crystals, none a known magnet or with a U, 83 quadrupole couplings lay typically 10% from the measured ones, but small ones can be far off, and in four salts with nearly degenerate d orbitals Fe's Mössbauer splittings were mostly 1.6 to 3 times too large."}, "notes": ["The gradients are for atoms at rest. Vzz is the tensor's principal value of largest size. A coupling is the size of eQVzz/h, for the isotope's tabulated quadrupole moment Q (Stone, IAEA, INDC(NDS)-0833, 2021).", "The gradient at Ni is less sure than the known error says. In our repeats of gradients over 0.3 × 10²¹ V/m² that passed our other checks, our DFT code's and VASP's sizes differed by over a quarter at 17 of 48 sites of Ni and 12 of 44 of Ir, against 4% of all others."], "caution": "Some of these results are doubtful; see the notes after them.", "structure": {"cell": {"a": 5.048, "b": 5.333, "c": 7.254}, "sites": [["Ca", "4e", 0, 0.25, 0.6239], ["Ni", "4c", 0.25, 0.25, 0.25], ["Rh", "4a", 0, 0, 0]], "relaxed_in": "r²SCAN", "starting_structure": "a calculated one, made by putting other elements into a structure from the Materials Project or the Crystallography Open Database and relaxing it with the learned potential PET-OMat"}, "values": {"sites": {"Ca": {"Vzz_1e21_V_per_m2": -0.52, "asymmetry": 0.91, "Vzz_axis": "along a", "isotope": "43Ca", "quadrupole_coupling_size_MHz": 0.509, "highest_NQR_line_MHz": 0.099}, "Ni": {"Vzz_1e21_V_per_m2": -0.64, "asymmetry": 0.82, "isotope": "61Ni", "quadrupole_coupling_size_MHz": 2.52, "highest_NQR_line_MHz": 1.4}, "Rh": {"Vzz_1e21_V_per_m2": -5.64, "asymmetry": 0.15}}}, "ground_state": {"method": "r²SCAN", "program": "our DFT code", "energy_above_hull_meV_per_atom": 12, "magnetic_order": "antiferromagnetic", "kind_of_order_is_decided_in_this_method": false}, "notes_on_the_results": {"notes": ["At Ni and Rh, a coarser mesh of k-points may change the gradient by up to a quarter, or by 0.04 × 10²¹ V/m² where it is small.", "The gradients are those of the magnetic state, whose order, uneven filling of the orbitals or slight distortion can give a site a gradient or an asymmetry that the structure's symmetry forbids. Where it makes a site's atoms differ, the largest is given. Vzz runs from −5.64 to −5.43 at Rh. An NQR line leaves out the hyperfine field of that order, which would split it.", "Where the asymmetry is near 1, Vzz's sign and axis say little.", "The remaining notes are on the crystal's structure and ground state.", "The crystal lies 12 meV per atom above another structure of this formula, one from our own calculations in space group P4_122.", "The magnetic order is undecided, since the lowest states are too close to rank with confidence. Only some starts reach its moments, and DFT often gives such a metal moments that the real one lacks, so this one's may not be real."]}, "run_times": {"this_property": ["Our DFT code, r²SCAN single point with electric field gradients, 2 runs (12 atoms, spin-polarised): 42 s (500 k-points) and 77 s (980 k-points) on 16 vCPUs (AMD EPYC)."]}}